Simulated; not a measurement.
{"material": "amorphous SiO₂/largely crystalline HfO₂ with an oxide layer of 75% Ac and 25% Eu", "family": "dipole layers between amorphous silica and largely crystalline hafnia", "design": {"dopant": "Eu", "codopant": "Ac", "share": 75}, "added_cations_1e14_per_cm2": {"Ac": 5.44, "Eu": 1.81}, "method": "Learned potentials made this structure. NEP89 quenched the two films, and PET-MAD relaxed them, and then, with every mass set to 25 u, melted the middle of the stack at 5000 K, held it at 3200 K for 4.5 ps, cooled it to 1400 K in 9 ps and then to 100 K, and relaxed it. r²SCAN in VASP at 420 eV (PAW, Γ point, dipole correction) then relaxed it for up to 12 steps, towards 0.12 eV/Å. Atoms tagged 0 stayed where the potentials put them, and those tagged 2 moved as one body. A threshold shift is the vacuum step of a blank, which is the same stack with a layer of HfO₂, less this stack's. The learned potential is poor for open 4f shells, so it melted Y in place of Eu, and only the DFT relaxation tells the two apart. There Eu is trivalent, with its 4f electrons held in the core, so their levels are left out of the gap. Our DFT code has no PAW file of Eu, Gd or Yb with 4f in the core, so VASP calculated these cells. The undoped ones are our DFT code's.", "check_against_measurements": "This method missed its check: for six elements, differences between mean shifts were 0.32 V off, where 0.25 was allowed and predicting no change gives 0.44. That supports a large change's direction, and not its size. The other quantities are unchecked. No measured shift was compared for Ac. No measured shift was compared for Eu.", "limits": "There is no silicon channel, gate metal or fixed charge, and the layer was put at the interface by hand. The potentials have no explicit long-range electrostatics. PET-MAD's energies favour large dipoles more than r²SCAN's do, so it probably exaggerates differences between layers. The slab's free faces can set its gap. The melt's height is fixed by an assumed volume for each oxide, which the added thickness mostly repeats.", "note": "This is one small glass. Its step scatters from glass to glass by 0.6 to 1.2 V, depending on the layer, so only the mean of many is a prediction. A state's shares are of its weight inside VASP's PAW spheres, and another division would give other shares.", "zero_of_the_shifts": "The blank only adds HfO₂ to HfO₂, which should shift nothing, yet its vacuum step lies 0.26 ± 0.05 V from that of the stack with no layer, for an unknown cause. So the zero of these shifts is unsure by about that much, and those from the blank were mostly more negative than the measured ones.", "threshold_shift_of_all_cells_V": {"mean": -0.591, "standard_error": 0.068, "cells": 127, "mean_from_the_stack_with_no_layer": -0.326}, "r2SCAN": {"vacuum_step_hafnia_less_silica_eV": -0.795, "slab_gap_eV": 4.175, "highest_filled_state_shares": {"Si": 0.0, "O": 0.83, "Hf": 0.03, "Ac": 0.14, "Eu": 0.01}, "lowest_empty_state_shares": {"Si": 0.08, "O": 0.34, "Hf": 0.12, "Ac": 0.14, "Eu": 0.32}, "threshold_shift_V": -1.057, "largest_force_left_eV_per_angstrom": 0.101, "dopants": {"Ac": {"effective_coordination_number": 5.32, "oxygen_bond_angstrom": 2.515, "share_of_its_oxygens_on_Si": 0.44, "share_of_its_oxygens_on_Hf": 0.48}, "Eu": {"effective_coordination_number": 4.11, "oxygen_bond_angstrom": 2.253, "share_of_its_oxygens_on_Si": 0.89, "share_of_its_oxygens_on_Hf": 0.0}}, "Si_O_Si_bridges": 42, "oxygens_on_one_Si": 12, "O_O_bonds": 0}, "structure_from_the_learned_potentials": {"cell_angstrom": [10.5, 10.5, 30.0], "elements": "Si Si Si O O O O O Si O O O O O O O O O Si O Si O O O Si O O O O O Si O Si O O Si Si O Si Si Si O O O Si O O O Si O O Si O Si Si O O O O O O O O Si O O O Si Si O Si Si Hf O O Hf Hf O Hf O O O O O O Hf O Hf O Hf Hf O O Hf Hf O O O O Hf O O Hf O O O O Hf Hf Hf O Hf O O O O O Hf O O O O O Hf O Hf Hf O Hf O O O Hf O Hf O O O O O Hf O O O O Ac O Eu O O O Ac Eu Ac Ac O Ac O O Ac O O O O", "tags": "10100011001001011011010010101011010110001111011001101101000110010101100012212221222112122222121212221112112111221111212111212122111122222121112111111111111111111111", "positions_angstrom": [[5.919, 9.33, 10.993], [5.356, 6.507, 5.991], [5.506, 1.549, 9.347], [4.18, 5.397, 5.83], [1.628, 4.806, 5.758], [1.114, 8.47, 7.925], [4.544, 2.28, 10.498], [6.731, 0.453, 15.892], [8.049, 5.33, 6.203], [6.78, 2.412, 8.656], [8.565, 8.985, 14.142], [6.089, 2.103, 6.139], [2.906, 4.525, 8.054], [9.748, 7.71, 12.228], [0.042, 10.028, 6.126], [7.796, 3.916, 11.775], [0.671, 9.89, 12.818], [6.75, 5.894, 5.398], [3.276, 5.537, 9.288], [4.879, 9.427, 12.188], [1.043, 8.726, 6.333], [5.543, 8.081, 9.926], [2.514, 9.02, 5.774], [9.442, 9.755, 8.459], [0.204, 1.963, 9.512], [4.476, 9.098, 7.677], [1.964, 5.514, 10.308], [7.927, 3.803, 6.711], [7.472, 6.731, 13.097], [8.487, 1.21, 6.908], [9.0, 3.944, 10.724], [0.236, 0.82, 10.633], [0.017, 8.71, 9.083], [4.504, 2.097, 13.108], [3.513, 2.834, 6.117], [8.253, 8.135, 12.766], [7.182, 2.006, 15.874], [0.571, 7.324, 5.672], [4.574, 1.642, 6.49], [4.758, 7.742, 8.511], [0.826, 0.881, 12.12], [7.416, 8.929, 11.595], [6.052, 0.192, 10.059], [2.452, 1.081, 11.977], [0.358, 5.767, 6.111], [9.285, 2.699, 9.755], [0.867, 8.852, 10.467], [5.62, 6.753, 7.574], [9.351, 6.058, 8.637], [10.437, 4.277, 11.544], [8.633, 5.172, 9.772], [4.083, 9.208, 6.096], [4.598, 5.266, 10.176], [5.005, 3.267, 14.168], [9.804, 0.37, 7.33], [9.642, 7.407, 9.413], [4.896, 7.964, 5.372], [0.142, 5.61, 7.732], [4.504, 1.344, 8.095], [6.532, 2.843, 14.59], [2.623, 3.627, 11.982], [0.369, 1.413, 8.035], [4.37, 0.25, 5.672], [1.468, 4.137, 10.934], [9.456, 5.36, 5.376], [3.898, 3.351, 15.313], [3.315, 7.041, 8.677], [0.704, 8.382, 12.016], [3.579, 2.266, 11.801], [8.207, 6.273, 7.523], [3.06, 4.377, 6.431], [7.349, 2.369, 7.12], [6.338, 7.889, 19.353], [9.923, 5.259, 24.572], [6.426, 8.066, 24.627], [8.098, 0.029, 20.366], [1.177, 9.217, 24.196], [9.925, 0.009, 24.573], [8.174, 3.967, 24.201], [2.262, 5.602, 16.533], [1.175, 7.747, 22.806], [1.173, 5.223, 22.614], [2.924, 5.26, 24.568], [1.507, 3.208, 19.857], [5.899, 8.098, 17.093], [2.925, 1.384, 23.098], [0.262, 3.35, 17.374], [8.177, 9.216, 24.201], [6.422, 2.817, 24.628], [6.424, 1.38, 23.103], [1.174, 3.967, 24.196], [8.172, 2.496, 22.814], [6.35, 1.32, 20.902], [2.926, 6.634, 23.098], [8.204, 5.447, 20.536], [4.683, 10.473, 22.615], [8.253, 1.682, 19.102], [2.926, 8.07, 24.623], [4.68, 5.224, 22.616], [4.675, 3.967, 24.198], [2.919, 5.927, 20.875], [1.425, 0.584, 15.443], [1.073, 10.328, 20.396], [8.176, 7.746, 22.812], [4.951, 6.396, 18.879], [6.406, 6.526, 20.993], [8.174, 5.22, 22.618], [5.638, 10.087, 17.323], [10.248, 7.64, 19.128], [10.211, 2.433, 19.142], [4.678, 7.748, 22.81], [9.923, 1.381, 23.101], [9.996, 1.18, 20.946], [10.018, 6.504, 20.958], [1.517, 8.614, 19.391], [4.477, 3.562, 19.271], [8.174, 10.471, 22.618], [6.28, 2.586, 19.105], [6.424, 5.257, 24.575], [0.571, 4.916, 14.72], [8.796, 5.313, 16.028], [9.604, 4.104, 20.123], [1.173, 10.473, 22.614], [0.305, 5.26, 16.765], [9.928, 8.069, 24.624], [4.792, 10.482, 20.508], [4.679, 9.217, 24.199], [1.173, 2.496, 22.807], [1.129, 4.968, 20.51], [6.703, 2.816, 17.167], [5.004, 1.02, 18.678], [0.863, 5.931, 18.76], [6.426, 6.631, 23.102], [4.676, 2.498, 22.808], [9.924, 6.632, 23.1], [6.425, 0.007, 24.577], [2.926, 0.01, 24.566], [6.463, 9.233, 20.885], [2.923, 2.82, 24.622], [3.902, 10.344, 16.42], [4.765, 5.142, 20.388], [2.914, 0.639, 20.875], [9.925, 2.819, 24.625], [4.575, 9.056, 19.113], [7.365, 9.618, 18.59], [3.354, 9.692, 14.086], [1.409, 2.984, 9.81], [6.182, 5.498, 11.617], [3.467, 7.701, 15.202], [6.739, 4.126, 20.291], [5.131, 4.666, 13.314], [9.056, 4.043, 14.038], [9.994, 0.343, 14.74], [3.15, 7.512, 17.645], [2.624, 1.923, 17.12], [1.904, 7.65, 12.748], [2.747, 5.717, 14.191], [10.178, 7.513, 17.098], [0.926, 0.829, 18.669], [7.982, 7.458, 16.097], [8.165, 6.842, 18.984], [8.76, 2.019, 15.47], [9.668, 9.253, 20.226], [10.453, 1.808, 13.096]]}, "structure_after_r2SCAN": {"cell_angstrom": [10.5, 10.5, 30.0], "elements": "Si Si Si O O O O O Si O O O O O O O O O Si O Si O O O Si O O O O O Si O Si O O Si Si O Si Si Si O O O Si O O O Si O O Si O Si Si O O O O O O O O Si O O O Si Si O Si Si Hf O O Hf Hf O Hf O O O O O O Hf O Hf O Hf Hf O O Hf Hf O O O O Hf O O Hf O O O O Hf Hf Hf O Hf O O O O O Hf O O O O O Hf O Hf Hf O Hf O O O Hf O Hf O O O O O Hf O O O O Ac O Eu O O O Ac Eu Ac Ac O Ac O O Ac O O O O", "tags": "10100011001001011011010010101011010110001111011001101101000110010101100012212221222112122222121212221112112111221111212111212122111122222121112111111111111111111111", "positions_angstrom": [[5.984, 9.324, 10.955], [5.356, 6.507, 5.991], [5.523, 1.529, 9.343], [4.18, 5.397, 5.83], [1.628, 4.806, 5.758], [1.114, 8.47, 7.925], [4.579, 2.241, 10.5], [6.856, 0.468, 15.846], [8.049, 5.33, 6.203], [6.78, 2.412, 8.656], [8.617, 9.002, 14.079], [6.089, 2.103, 6.139], [2.906, 4.525, 8.054], [9.805, 7.699, 12.176], [0.042, 10.028, 6.126], [7.85, 3.874, 11.766], [0.729, 9.86, 12.802], [6.75, 5.894, 5.398], [3.281, 5.535, 9.284], [4.949, 9.456, 12.143], [1.043, 8.726, 6.333], [5.569, 8.07, 9.902], [2.514, 9.02, 5.774], [9.442, 9.755, 8.459], [0.233, 1.948, 9.521], [4.476, 9.098, 7.677], [1.966, 5.493, 10.282], [7.927, 3.803, 6.711], [7.534, 6.746, 13.089], [8.487, 1.21, 6.908], [9.039, 3.926, 10.713], [0.226, 0.805, 10.642], [0.017, 8.71, 9.083], [4.546, 2.051, 13.102], [3.513, 2.834, 6.117], [8.319, 8.138, 12.722], [7.268, 2.031, 15.827], [0.571, 7.324, 5.672], [4.574, 1.642, 6.49], [4.758, 7.742, 8.511], [0.852, 0.853, 12.123], [7.484, 8.903, 11.525], [6.111, 0.168, 9.995], [2.476, 1.066, 11.938], [0.358, 5.767, 6.111], [9.319, 2.706, 9.712], [0.898, 8.847, 10.437], [5.62, 6.753, 7.574], [9.351, 6.058, 8.637], [10.478, 4.252, 11.511], [8.652, 5.164, 9.772], [4.083, 9.208, 6.096], [4.622, 5.246, 10.109], [5.105, 3.255, 14.103], [9.804, 0.37, 7.33], [9.626, 7.415, 9.397], [4.896, 7.964, 5.372], [0.142, 5.61, 7.732], [4.504, 1.344, 8.095], [6.63, 2.822, 14.511], [2.673, 3.612, 11.973], [0.369, 1.413, 8.035], [4.37, 0.25, 5.672], [1.515, 4.11, 10.93], [9.456, 5.36, 5.376], [4.029, 3.403, 15.27], [3.315, 7.041, 8.677], [0.771, 8.361, 11.992], [3.614, 2.241, 11.801], [8.207, 6.273, 7.523], [3.06, 4.377, 6.431], [7.349, 2.369, 7.12], [6.413, 7.976, 19.28], [10.003, 5.344, 24.468], [6.507, 8.151, 24.523], [8.184, 0.122, 20.268], [1.257, 9.302, 24.092], [10.005, 0.094, 24.469], [8.254, 4.051, 24.096], [2.374, 5.604, 16.524], [1.255, 7.832, 22.701], [1.254, 5.308, 22.51], [3.004, 5.344, 24.463], [1.564, 3.314, 19.825], [5.994, 8.175, 17.072], [3.005, 1.468, 22.993], [0.38, 3.439, 17.317], [8.257, 9.301, 24.096], [6.502, 2.901, 24.524], [6.504, 1.465, 22.998], [1.254, 4.052, 24.091], [8.253, 2.58, 22.71], [6.431, 1.418, 20.825], [3.006, 6.718, 22.993], [8.285, 5.552, 20.438], [4.763, 10.557, 22.511], [8.339, 1.785, 19.031], [3.006, 8.154, 24.519], [4.76, 5.308, 22.512], [4.755, 4.052, 24.094], [3.002, 6.011, 20.777], [1.559, 0.626, 15.377], [1.138, 10.426, 20.293], [8.256, 7.831, 22.707], [5.049, 6.468, 18.822], [6.492, 6.618, 20.916], [8.254, 5.305, 22.513], [5.723, 10.15, 17.268], [10.303, 7.746, 19.013], [10.296, 2.549, 19.056], [4.758, 7.832, 22.705], [10.003, 1.466, 22.996], [10.075, 1.276, 20.863], [10.085, 6.616, 20.873], [1.56, 8.725, 19.288], [4.563, 3.623, 19.214], [8.254, 10.556, 22.514], [6.367, 2.663, 19.037], [6.504, 5.342, 24.47], [0.665, 5.022, 14.662], [8.908, 5.287, 16.014], [9.675, 4.222, 20.014], [1.253, 10.557, 22.509], [0.403, 5.344, 16.684], [10.008, 8.153, 24.519], [4.873, 10.568, 20.417], [4.759, 9.302, 24.094], [1.253, 2.581, 22.702], [1.199, 5.09, 20.411], [6.734, 2.853, 17.095], [5.114, 1.09, 18.617], [0.913, 6.049, 18.683], [6.506, 6.715, 22.997], [4.756, 2.582, 22.704], [10.004, 6.717, 22.995], [6.506, 0.092, 24.472], [3.006, 0.094, 24.462], [6.545, 9.334, 20.806], [3.003, 2.904, 24.517], [4.017, 10.432, 16.369], [4.857, 5.217, 20.296], [2.993, 0.707, 20.79], [10.005, 2.903, 24.521], [4.662, 9.136, 19.057], [7.457, 9.713, 18.535], [3.395, 9.756, 14.061], [1.459, 2.944, 9.814], [6.284, 5.531, 11.536], [3.557, 7.753, 15.176], [6.831, 4.239, 20.161], [5.217, 4.624, 13.209], [9.193, 4.001, 14.01], [10.054, 0.304, 14.841], [3.229, 7.593, 17.586], [2.747, 2.061, 17.082], [1.986, 7.618, 12.673], [2.897, 5.732, 14.191], [10.239, 7.591, 16.994], [0.989, 0.941, 18.598], [7.998, 7.408, 15.986], [8.238, 6.936, 18.901], [8.86, 2.068, 15.508], [9.74, 9.354, 20.136], [10.506, 1.784, 13.112]]}, "run_times": ["melt and quench of 2 cells with the learned potential PET-MAD, 64 runs (164 atoms): 3,180 to 7,196 s each on 4 vCPUs (AMD EPYC).", "r²SCAN relaxation in VASP, 128 runs (164 atoms): 1,221 to 12,076 s each on 16 vCPUs (AMD EPYC, Intel Xeon).", "HSE06 single point in VASP, 4 runs (164 atoms): 1,514 to 2,201 s each on 16 vCPUs (AMD EPYC)."]}